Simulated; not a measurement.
{"formula": "YOs2", "space_group": "P6_3/mmc", "property": "relaxed structure and ground state", "method": {"name": "vdW-DF-cx", "program": "VASP 6.6.1", "in_general": "The crystal is relaxed with density functional theory in VASP, a plane-wave PAW code, using vdW-DF-cx, a nonlocal van der Waals functional, with spin. DFT starts from a learned potential's guess (PET-MAD or PET-OMat) where that lies near the starting structure, and from the starting structure too where the guess goes far. A few collinear magnetic orders are tried wherever a moment survives, and the relaxation keeps the starting symmetry unless such an order lowers it. All this is at 0 K, for perfectly ordered crystals, without zero-point energy, spin–orbit coupling or a Hubbard U. VASP gives the energies, forces and stresses, and our own optimiser moves the atoms and the cell, with the stress corrected for the finite cutoff."}, "values": {"volume_Å3_per_atom": 17.64, "density_g_per_cm3": 14.73, "formation_energy_eV_per_atom": -0.298, "band_gap_eV": 0.0, "magnetic_order": "none"}, "structure": {"cell": {"a": 5.27, "c": 8.799}, "sites": [["Y", "4f", "1/3", "2/3", 0.0654], ["Os", "2a", 0, 0, 0], ["Os", "6h", 0.8287, 0.6574, 0.25]], "relaxed_in": "vdW-DF-cx", "starting_structure": "a calculated one from the Materials Project", "before_relaxation": {"space_group": "P6_3/mmc", "cell": {"a": 5.278, "c": 8.931}, "sites": [["Y", "4f", "1/3", "2/3", 0.0657], ["Os", "2a", 0, 0, 0], ["Os", "6h", 0.8288, 0.6576, 0.25]]}}, "notes_on_the_results": {"notes": ["Relaxed YOs₂: space group P6_3/mmc, 12 atoms in the primitive cell, 17.64 Å³ per atom, 14.73 g/cm³", "Neighbours: Y has 12 Os (9 at 3.10 and 3 at 3.14 Å) and 4 Y at 3.25 Å. Os1 has 6 Os at 2.70 Å and 6 Y at 3.10 Å [icosahedron]. Os2 has 6 Os (2 at 2.56, 2 at 2.70 and 2 at 2.71 Å) and 6 Y (4 at 3.10 and 2 at 3.14 Å) [icosahedron].", "Formation energy: −0.298 eV per atom, from hcp Y (space group P6_3/mmc) and hcp Os (space group P6_3/mmc).", "Magnetism: no moments. No lower state came from starting with parallel or opposed spins.", "Band gap (vdW-DF-cx): none, so it is a metal. The density of states at the Fermi level, averaged over about 0.1 eV, is 1.13 per eV per atom."]}, "run_times": {"this_calculation": ["VASP, vdW-DF-cx single point, 10 runs (12 atoms): from 68 s (144 k-points, light settings) to 4.5 min (144 k-points, spin-polarised, light settings) on 16 vCPUs, summing to 26 min.", "The learned potential PET-OMat, finite-difference Hessian to precondition DFT's relaxation, 2 runs (12 atoms): 9 to 10 s each on 4 vCPUs (AMD EPYC).", "VASP, vdW-DF-cx relaxation, 2 runs (12 atoms, 6 steps): 8.3 min (144 k-points) and 9.8 min (320 k-points) on 16 vCPUs.", "VASP, vdW-DF-cx single point with band energies (12 atoms, 320 k-points, bands at 64 k-points): 3.7 min on 16 vCPUs (Intel Xeon).", "Together these used 13 vCPU-hours."]}}